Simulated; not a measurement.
{"formula": "Ag2C2O5", "space_group": "P1", "property": "phonon spectrum", "method": {"name": "harmonic phonons by finite displacements in r²SCAN", "program": "The DFT code for the forces and phonopy 4.13 for the interpolation, with our own scripts for the force constants and sums", "known_error": "In our tests of r²SCAN on insulators without moments, the highest optical frequency at Γ, without any longitudinal shift, was typically 1.3% from the measured one (91 crystals) and the entropy at 298 K 1.2% (62), with nine in ten within about 6 and 4%, but one soft polar mode was 30% too low."}, "notes": ["The force constants are from frozen waves at 8 distinct wavevectors, on a superlattice that is at least 7 Å across.", "The LO–TO splitting is from Born charges and ε∞ found by perturbation theory with r²SCAN.", "The optical frequencies at Γ are without the shift of the longitudinal modes.", "The sums over the modes are given whether or not the crystal survives to each temperature, and leave out anharmonicity and thermal expansion.", "An instability between the calculated wavevectors could be missed, as could a weak one to a uniform strain.", "The Debye temperature is that of a Debye spectrum with the same mean frequency, and can lie far from the usual one, which rests on the sound waves.", "The dispersion's lines are in the reciprocal axes of the conventional cell, and run from Γ up to the wave that doubles the primitive cell. A point with * is interpolated, which is least sure for the lowest branches, and can make a real mode imaginary. At ζ = 0 the longitudinal modes have their shift for that direction. On a superlattice under 10 Å across, a low mode with * can be off by half or more, as one was in our test of HfVGe. Here the interpolation may well make the lowest modes too soft.", "Wavevectors q are in the reciprocal axes of the conventional cell.", "The remaining notes are on the crystal's structure and ground state.", "r²SCAN puts Cu's and Ag's filled d levels too high, so such a compound's gap is typically 0.8 to 1.5 eV too narrow, and can close."], "caution": "Some of these results are doubtful; see the notes after them.", "values": {"has_imaginary_modes": false, "highest_frequency_cm-1": 1783, "optical_frequencies_at_gamma_cm-1": [52, 63, 78, 89, 99, 109, 148, 166, 180, 195, 214, 301, 473, 486, 722, 764, 776, 792, 893, 944, 1215, 1372, 1610, 1685], "highest_longitudinal_frequency_at_gamma_cm-1": 1782, "frequencies_at_zone_boundary_cm-1": {"q = (1/2, 0, 1/2)": [18, 41, 59, 72, 79, 90, 99, 114, 124, 140, 162, 182, 199, 230, 311, 474, 490, 726, 765, 786, 788, 900, 957, 1224, 1376, 1611, 1670], "q = (0, 1/2, 0)": [29, 51, 51, 66, 74, 77, 102, 115, 126, 150, 171, 176, 193, 216, 302, 473, 488, 725, 764, 777, 792, 890, 957, 1226, 1371, 1637, 1774], "q = (0, 0, 1/2)": [36, 38, 44, 51, 72, 84, 94, 104, 133, 148, 157, 183, 205, 212, 304, 469, 488, 730, 766, 778, 792, 899, 1004, 1261, 1371, 1608, 1703], "q = (1/2, 1/2, 0)": [36, 45, 57, 64, 73, 78, 99, 130, 133, 142, 172, 199, 215, 235, 313, 469, 494, 723, 767, 785, 787, 896, 955, 1221, 1374, 1615, 1691], "q = (1/2, 1/2, 1/2)": [36, 45, 53, 63, 77, 90, 92, 107, 134, 144, 166, 197, 223, 233, 306, 475, 491, 725, 765, 786, 787, 896, 946, 1211, 1380, 1623, 1685], "q = (0, 1/2, 1/2)": [38, 41, 46, 54, 62, 89, 105, 112, 133, 157, 175, 178, 193, 211, 306, 463, 492, 725, 766, 776, 792, 894, 953, 1221, 1375, 1640, 1745], "q = (1/2, 0, 0)": [39, 40, 60, 74, 80, 93, 104, 115, 134, 140, 159, 172, 198, 243, 316, 465, 493, 724, 767, 785, 788, 900, 954, 1221, 1376, 1609, 1668]}, "dispersion_cm-1": {"(ζ, 0, 0)": {"ζ = 0": [0, 0, 0, 56, 63, 81, 92, 99, 121, 149, 166, 185, 210, 223, 302, 473, 487, 728, 768, 778, 792, 896, 965, 1225, 1372, 1618, 1691], "ζ = 1/4*": [24, 36, 56, 65, 76, 83, 92, 115, 124, 143, 162, 175, 205, 234, 309, 469, 490, 726, 768, 781, 791, 897, 960, 1223, 1374, 1613, 1679], "ζ = 1/2": [39, 40, 60, 74, 80, 93, 104, 115, 134, 140, 159, 172, 198, 243, 316, 465, 493, 724, 767, 785, 788, 900, 954, 1221, 1376, 1609, 1668]}, "(0, ζ, 0)": {"ζ = 0": [0, 0, 0, 52, 63, 80, 90, 99, 113, 151, 177, 183, 211, 222, 301, 474, 486, 725, 764, 777, 792, 893, 962, 1229, 1372, 1618, 1777], "ζ = 1/4*": [18, 31, 49, 60, 73, 78, 93, 105, 118, 155, 167, 179, 204, 220, 302, 473, 487, 725, 764, 777, 792, 892, 960, 1227, 1372, 1627, 1776], "ζ = 1/2": [29, 51, 51, 66, 74, 77, 102, 115, 126, 150, 171, 176, 193, 216, 302, 473, 488, 725, 764, 777, 792, 890, 957, 1226, 1371, 1637, 1774]}, "(0, 0, ζ)": {"ζ = 0": [0, 0, 0, 59, 63, 79, 96, 102, 136, 150, 166, 181, 196, 218, 301, 475, 486, 734, 765, 778, 792, 898, 1005, 1260, 1371, 1623, 1687], "ζ = 1/4*": [21, 24, 48, 55, 62, 82, 94, 103, 135, 147, 162, 182, 200, 216, 303, 472, 487, 732, 766, 778, 792, 899, 1005, 1261, 1371, 1615, 1696], "ζ = 1/2": [36, 38, 44, 51, 72, 84, 94, 104, 133, 148, 157, 183, 205, 212, 304, 469, 488, 730, 766, 778, 792, 899, 1004, 1261, 1371, 1608, 1703]}}, "density_of_states": {"bin_width_cm-1": 100, "percent_of_modes": [24, 21, 6, 4, 7, 0, 0, 15, 4, 4, 0, 0, 4, 4, 0, 0, 6, 2]}, "mean_frequency_cm-1": 508, "mean_frequency_by_element_cm-1": {"Ag": 76, "C": 954, "O": 503}, "debye_temperature_of_the_mean_frequency_K": 975, "widest_gap_cm-1": 225, "branch_groups": [{"branches": 14, "range_cm-1": [0, 243], "kinetic_energy_percent": {"O": 50, "Ag": 43}}, {"branches": 1, "range_cm-1": [301, 316], "kinetic_energy_percent": {"O": 95}}, {"branches": 1, "range_cm-1": [463, 475], "kinetic_energy_percent": {"O": 86, "C": 14}}, {"branches": 1, "range_cm-1": [486, 496], "kinetic_energy_percent": {"O": 86, "C": 13}}, {"branches": 1, "range_cm-1": [721, 739], "kinetic_energy_percent": {"O": 74, "C": 25}}, {"branches": 1, "range_cm-1": [764, 770], "kinetic_energy_percent": {"O": 51, "C": 49}}, {"branches": 2, "range_cm-1": [776, 793], "kinetic_energy_percent": {"C": 61, "O": 39}}, {"branches": 1, "range_cm-1": [890, 900], "kinetic_energy_percent": {"O": 76, "C": 24}}, {"branches": 1, "range_cm-1": [944, 1024], "kinetic_energy_percent": {"O": 72, "C": 27}}, {"branches": 1, "range_cm-1": [1211, 1281], "kinetic_energy_percent": {"O": 74, "C": 26}}, {"branches": 1, "range_cm-1": [1369, 1385], "kinetic_energy_percent": {"C": 53, "O": 47}}, {"branches": 1, "range_cm-1": [1606, 1640], "kinetic_energy_percent": {"C": 72, "O": 28}}, {"branches": 1, "range_cm-1": [1668, 1783], "kinetic_energy_percent": {"C": 72, "O": 28}}], "zero_point_energy_meV_per_atom": 94.5, "vibrational_free_energy_meV_per_atom": {"50 K": 94, "100 K": 90, "200 K": 74, "298 K": 52, "600 K": -48, "1000 K": -230}, "vibrational_entropy_J_per_K_mol_atoms": {"50 K": 4.5, "100 K": 10.4, "200 K": 18.8, "298 K": 24.9, "600 K": 38.0, "1000 K": 49.2}, "isochoric_heat_capacity_J_per_K_mol_atoms": {"50 K": 6.3, "100 K": 10.4, "200 K": 14.0, "298 K": 16.4, "600 K": 20.9, "1000 K": 23.1}, "isochoric_specific_heat_at_298_K_J_per_g_K": 0.462, "mean_on_site_force_constant_N_per_m": {"Ag": 52, "C": 837, "O": 418}, "rms_displacement_along_one_axis_at_298_K_Å": null, "rms_displacement_along_one_axis_at_0_K_Å": null, "rms_displacement_by_axis_at_298_K_Å": null}, "structure": {"cell": {"a": 3.791, "b": 5.283, "c": 5.696, "alpha": 75.92, "beta": 96.84, "gamma": 88.52}, "sites": [["Ag", "1a", 0, 0, 0], ["Ag", "1a", 0.2675, 0.2363, 0.3981], ["C", "1a", 0.3865, 0.5091, 0.8612], ["C", "1a", 0.6874, 0.7071, 0.5007], ["O", "1a", 0.217, 0.5777, 1.0126], ["O", "1a", 0.4921, 0.7223, 0.6932], ["O", "1a", 0.453, 0.2805, 0.8475], ["O", "1a", 0.7106, 0.9319, 0.3659], ["O", "1a", 0.8074, 0.4953, 0.4831]], "relaxed_in": "r²SCAN", "starting_structure": "a calculated one from the Alexandria database"}, "ground_state": {"method": "r²SCAN", "program": "dft", "energy_above_hull_meV_per_atom": 80, "magnetic_order": "none"}, "notes_on_the_results": {"notes": ["No mode is imaginary at the wavevectors that were calculated. Between them the interpolation dips to 23i cm⁻¹ in a few modes, which is probably its own error. Calculated directly at q = (1/5, 1/5, 1/5), where it gave 23i, the lowest mode is 26 cm⁻¹.", "The zone's boundary is listed only where a wave doubles the cell. The softest mode there has 81% of its kinetic energy on Ag and 15% on O. Ag moves furthest.", "The displacements are unsettled and may be far off, and the sums at 50 to 200 K are less sure than the rest, since they rest on the longest waves, which the interpolation makes too soft.", "The remaining notes are on the crystal's structure and ground state.", "The crystal's relaxation moved far from the starting structure."]}, "run_times": {"this_property": ["r²SCAN single point, 56 runs (9 atoms): from 25 s (288 k-points) to 58 s (250 k-points) on 4 vCPUs (Intel Xeon), summing to 35 min.", "r²SCAN single point, 216 runs: from 7 s (18 atoms, 144 k-points) to 71 s (45 atoms, 50 k-points) on 16 vCPUs, summing to 82 min.", "r²SCAN DFPT permittivity and Born charges with their ground state (9 atoms, 140 k-points, further k-points of its own for the field's response): 64 s on 16 vCPUs (Intel Xeon).", "phonopy, phonon spectrum and thermal properties from given force constants (9 atoms): 4 s on 4 vCPUs (AMD EPYC).", "phonopy, phonon density of states from given force constants (9 atoms): 3 s on 4 vCPUs (AMD EPYC).", "phonopy, phonon dispersion from given force constants (9 atoms): 1 s on 4 vCPUs (AMD EPYC).", "Together these used 25 vCPU-hours."]}}